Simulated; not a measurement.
{"formula": "K2AgIn3Se6", "space_group": "C2/c", "property": "relaxed structure and ground state", "method": {"name": "LDA", "program": "dft", "in_general": "The crystal is relaxed with density functional theory in a plane-wave PAW code, using LDA, the local density approximation, with spin. DFT starts from a learned potential's guess (PET-MAD or PET-OMat) where that lies near the starting structure, and from the starting structure too where the guess goes far. A few collinear magnetic orders are tried wherever a moment survives, and the relaxation keeps the starting symmetry unless such an order lowers it. All this is at 0 K, for perfectly ordered crystals, without zero-point energy, spin–orbit coupling, a Hubbard U or long-range dispersion forces.", "caveats": ["Its PAW files were made for PBE, and in tests two programs' LDA formation energies typically differed by 0.01 eV per atom, and by 0.02 in oxides."]}, "structure": {"cell": {"a": 11.481, "b": 11.48, "c": 20.857, "beta": 98.2}, "sites": [["K", "8f", 0.0699, 0.1774, 0.0836], ["K", "8f", 0.1556, 0.4501, 0.4164], ["Ag", "4e", 0, 0.0646, 0.25], ["Ag", "4e", 0, 0.5646, 0.25], ["In", "8f", 0.0354, 0.1846, 0.8904], ["In", "8f", 0.2124, 0.4371, 0.6096], ["In", "8f", 0.2478, 0.1864, 0.75], ["Se", "8f", 0.04, 0.3394, 0.536], ["Se", "8f", 0.0961, 0.4252, 0.1737], ["Se", "8f", 0.1179, 0.0503, 0.6741], ["Se", "8f", 0.1374, 0.2014, 0.3269], ["Se", "8f", 0.1517, 0.0316, 0.9641], ["Se", "8f", 0.1559, 0.32, 0.8265]], "relaxed_in": "LDA", "starting_structure": "a calculated one from the Materials Project", "before_relaxation": {"space_group": "C2/c", "cell": {"a": 11.748, "b": 11.724, "c": 21.384, "beta": 98.1}, "sites": [["K", "8f", 0.0699, 0.1773, 0.0831], ["K", "8f", 0.1549, 0.4498, 0.4168], ["Ag", "4e", 0, 0.0625, 0.25], ["Ag", "4e", 0, 0.5653, 0.25], ["In", "8f", 0.0351, 0.1862, 0.8886], ["In", "8f", 0.2146, 0.4369, 0.6117], ["In", "8f", 0.2471, 0.186, 0.75], ["Se", "8f", 0.0483, 0.334, 0.5393], ["Se", "8f", 0.1006, 0.4261, 0.1748], ["Se", "8f", 0.1171, 0.0544, 0.6744], ["Se", "8f", 0.1397, 0.201, 0.3254], ["Se", "8f", 0.1564, 0.0385, 0.9609], ["Se", "8f", 0.1556, 0.3175, 0.8257]]}}, "values": {"volume_Å3_per_atom": 28.34, "density_g_per_cm3": 4.9, "formation_energy_eV_per_atom": -0.721, "band_gap_eV": 1.03, "least_direct_gap_eV": 1.03, "magnetic_order": "none"}, "notes_on_the_results": {"notes": ["Relaxed K₂AgIn₃Se₆: space group C2/c, 48 atoms in the primitive cell, 28.34 Å³ per atom, 4.90 g/cm³", "Neighbours: K1 and K2 have 7 Se at 3.22 to 3.54 Å. Ag1 and Ag2 have 4 Se at 2.59 to 2.61 Å [AgSe₄ tetrahedron, angles 104 to 119°]. In1, In2 and In3 have 4 Se at 2.55 to 2.58 Å [InSe₄ tetrahedron, angles 98 to 120°]. Se1 and Se5 have 2 In at 2.58 Å (104° apart) and 3 K at 3.22 to 3.54 Å. Se2, Se3, Se4 and Se6 have 2 In at 2.55 to 2.57 Å, 1 Ag at 2.59 to 2.61 Å and 2 K at 3.22 to 3.43 Å. The shortest K–Ag distance is 3.89 Å and K–In 3.99 Å.", "Formation energy: −0.721 eV per atom, from bcc K (space group Im-3m), fcc Ag (space group Fm-3m), tetragonal In (space group I4/mmm) and trigonal Se (space group P3_121).", "Magnetism: no moments survive from a start with parallel spins.", "Band gap (LDA): 1.03 eV, direct, at Γ."]}, "run_times": {"this_calculation": ["The learned potential PET-MAD, first guess at the structure, which DFT may not use (48 atoms): 10 s on 4 vCPUs (AMD EPYC).", "LDA single point, 2 runs (48 atoms): 19 s (9 k-points, spin-polarised) and 28 s (32 k-points) on 16 vCPUs.", "LDA relaxation (48 atoms, 9 k-points, 6 steps): 29 s on 16 vCPUs (AMD EPYC).", "LDA single point with band energies, 2 runs (48 atoms, 9 k-points): 15 s (bands at 5 k-points) and 44 s (bands at 40 k-points) on 16 vCPUs (AMD EPYC).", "Together these used 37 vCPU-minutes."]}}